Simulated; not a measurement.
{"material": "amorphous Sm₀.₈Si₀.₂O₁.₃₇N₀.₁₅ on Ge", "family": "amorphous insulators on silicon, germanium and other cubic channels", "design": {"channel": "Ge", "host": "Sm", "guest": "Si", "share": 0.2, "nitrogen": 0.1}, "what": "one periodic stack of amorphous Sm₀.₈Si₀.₂O₁.₃₇N₀.₁₅ and Ge(001), with two interfaces", "formula": "Sm39Ge88N9O81Si10", "method": "A stack is periodic, with two abrupt interfaces on Ge(001), and has no native oxide, interlayer, hydrogen or fixed charge. The insulator has just enough extra anions to take the electrons of the faces' cut bonds. The insulator was melted and quenched between the faces by the learned potential PET-MAD, with every mass set to 25 u, under restraints that keep the channel whole, its back bonds free of anions, the anions apart and the film unpolarised. Then r²SCAN relaxed it for up to about eight steps at one k-point, with the channel's inner planes held, and lined up the two sides by the potentials at their atoms. The insulator's edges are medians over 6 cells of the glass alone, which PET-MAD quenched and r²SCAN relaxed. They are from PBE0 with 1/ε∞ of exact exchange, in one snapshot of PET-MAD's zero-point and 300 K vibrations. The channel's edges are HSE06's at r²SCAN's lattice, with the valence edge raised as spin–orbit coupling raises r²SCAN's. The code is our DFT code, but for the channel's lattice and spin–orbit shift and the glass's ε∞, which are VASP's.", "check_against_measurements": {"summary": "This method failed its check, against internal photoemission from one group on 12 channels and photoemission from seven groups on silicon. Between channels, a change in the insulator's conduction edge over the channel's valence edge was 0.68 eV off (root mean square), where 0.5 was allowed and predicting no change gives 0.70. A change of insulator was 0.69 eV off for electrons, against 0.64, and 0.87 for holes, against 0.92. Without silica, both were about twice as far off as predicting no change. Against internal photoemission, the conduction edges of insulators other than silica lay 0.5 eV too low on silicon, on average, and 0.5 eV too high on germanium. Barriers for holes were 0.7 eV too high on average, and Al₂O₃'s and HfO₂'s on silicon 0.9 to 2.3 eV too high. Nine of the alloy channels weren't compared, SiGe among them. The channel's gap, which the barrier for electrons subtracts, is unchecked, as are the density, the permittivity and the bonds.", "properties": {}}, "known_limit": "Where our DFT code holds a lanthanide's 4f shell in the core, it uses pslibrary's PAW files with an added f projector. That projector was set by agreement with VASP, so a repeat in VASP isn't wholly independent.", "caveats": ["The potential feels no long-range field, and it sets where the ions near the interface end up, and so the interface's dipole. Melting eight pairs again in r²SCAN moved their mean barriers by up to 0.7 eV, and the standard errors leave that out.", "A stack has a gap if r²SCAN gives it over 0.3 eV at its one k-point. The others are averaged in, and the mean is unsound if they are the majority.", "The learned potential treated Sm as Y. DFT has Sm with its 4f shell in the core, so the edges leave out any 4f levels.", "By our own rule, a cell is partly crystallised if its cations' strongest Bragg peak is over half a perfect crystal's. Glassy ones have 0.15 to 0.4 of it, and some lie between.", "The hybrid's gaps of these glasses can miss those of real films by about 2 eV either way. Silica's is 9.9 eV against a measured 8.9 (Afanas'ev and Stesmans, 2000)."], "this_stack": {"electron_barrier_ev": 2.877, "hole_barrier_ev": 1.318, "r2scan_gap_at_one_k_point_ev": 0.336}, "mean_of_all_stacks": {"electron_barrier_ev": 2.37, "hole_barrier_ev": 1.825, "percent_with_a_gap": 80.0}, "partly_crystallised": false, "strongest_bragg_peak_of_the_cations": 0.238, "mean_atom_of_the_channel_faces": {"bonds_to_insulator_anions": 1.875, "bonds_to_insulator_cations": 0.062, "bonds_along_the_face": 0.0, "share_with_under_four_bonds": 0.125}, "largest_force_left_ev_angstrom": 0.259, "quench_ps": 13.8, "structure_from_learned_potential": {"lattice_angstrom": [[11.361, 0.0, 0.0], [0.0, 11.361, 0.0], [0.0, 0.0, 31.915]], "sites_fractional": [["Ge", 0.998, 0.9627, 0.4551], ["Ge", 0.3008, 0.2664, 0.4522], ["Ge", 0.0254, 0.5095, 0.4437], ["Ge", 0.2419, 0.7228, 0.4462], ["Ge", 0.5333, 0.0119, 0.4459], ["Ge", 0.7403, 0.2368, 0.453], ["Ge", 0.483, 0.4781, 0.4443], ["Ge", 0.7848, 0.7551, 0.4438], ["Ge", 0.1388, 0.3619, 0.4049], ["Ge", 0.3861, 0.1197, 0.4024], ["Ge", 0.1316, 0.8696, 0.4031], ["Ge", 0.3768, 0.6171, 0.3992], ["Ge", 0.6343, 0.3711, 0.4015], ["Ge", 0.8813, 0.1178, 0.4093], ["Ge", 0.6375, 0.8697, 0.4013], ["Ge", 0.8899, 0.6198, 0.3975], ["Ge", 0.0015, 0.2442, 0.3606], ["Ge", 0.2513, 0.001, 0.3584], ["Ge", 0.006, 0.7543, 0.3555], ["Ge", 0.2482, 0.4949, 0.3564], ["Ge", 0.5023, 0.2507, 0.3568], ["Ge", 0.7572, 0.0022, 0.3581], ["Ge", 0.5023, 0.7493, 0.3576], ["Ge", 0.7511, 0.5006, 0.3564], ["Ge", 0.125, 0.125, 0.3115], ["Ge", 0.375, 0.375, 0.3115], ["Ge", 0.125, 0.625, 0.3115], ["Ge", 0.375, 0.875, 0.3115], ["Ge", 0.625, 0.125, 0.3115], ["Ge", 0.875, 0.375, 0.3115], ["Ge", 0.625, 0.625, 0.3115], ["Ge", 0.875, 0.875, 0.3115], ["Ge", 0.0, 0.0, 0.267], ["Ge", 0.25, 0.25, 0.267], ["Ge", 0.0, 0.5, 0.267], ["Ge", 0.25, 0.75, 0.267], ["Ge", 0.5, 0.0, 0.267], ["Ge", 0.75, 0.25, 0.267], ["Ge", 0.5, 0.5, 0.267], ["Ge", 0.75, 0.75, 0.267], ["Ge", 0.125, 0.375, 0.2225], ["Ge", 0.375, 0.125, 0.2225], ["Ge", 0.125, 0.875, 0.2225], ["Ge", 0.375, 0.625, 0.2225], ["Ge", 0.625, 0.375, 0.2225], ["Ge", 0.875, 0.125, 0.2225], ["Ge", 0.625, 0.875, 0.2225], ["Ge", 0.875, 0.625, 0.2225], ["Ge", 0.0, 0.25, 0.178], ["Ge", 0.25, 0.0, 0.178], ["Ge", 0.0, 0.75, 0.178], ["Ge", 0.25, 0.5, 0.178], ["Ge", 0.5, 0.25, 0.178], ["Ge", 0.75, 0.0, 0.178], ["Ge", 0.5, 0.75, 0.178], ["Ge", 0.75, 0.5, 0.178], ["Ge", 0.125, 0.125, 0.1335], ["Ge", 0.375, 0.375, 0.1335], ["Ge", 0.125, 0.625, 0.1335], ["Ge", 0.375, 0.875, 0.1335], ["Ge", 0.625, 0.125, 0.1335], ["Ge", 0.875, 0.375, 0.1335], ["Ge", 0.625, 0.625, 0.1335], ["Ge", 0.875, 0.875, 0.1335], ["Ge", 0.0033, 0.9996, 0.0837], ["Ge", 0.2459, 0.2558, 0.0903], ["Ge", 0.9905, 0.5118, 0.0878], ["Ge", 0.2502, 0.7542, 0.0862], ["Ge", 0.5002, 0.9992, 0.0884], ["Ge", 0.7604, 0.2475, 0.0879], ["Ge", 0.4993, 0.4994, 0.0886], ["Ge", 0.7509, 0.757, 0.0896], ["Ge", 0.1198, 0.3845, 0.0468], ["Ge", 0.3807, 0.138, 0.0483], ["Ge", 0.1434, 0.8869, 0.036], ["Ge", 0.3769, 0.6269, 0.0426], ["Ge", 0.6436, 0.387, 0.0479], ["Ge", 0.8783, 0.1283, 0.0363], ["Ge", 0.633, 0.8801, 0.0438], ["Ge", 0.8794, 0.6548, 0.0412], ["Ge", 0.026, 0.2494, 0.9953], ["Ge", 0.2601, 0.0476, 0.9933], ["Ge", 0.9993, 0.7896, 0.9896], ["Ge", 0.2389, 0.5086, 0.0006], ["Ge", 0.5251, 0.2513, 0.0085], ["Ge", 0.7218, 0.0268, 0.9931], ["Ge", 0.5179, 0.7413, 0.0009], ["Ge", 0.728, 0.544, 0.0024], ["O", 0.334, 0.0736, 0.9438], ["Sm", 0.2054, 0.8868, 0.5519], ["O", 0.3424, 0.6469, 0.6732], ["O", 0.8117, 0.8433, 0.8657], ["O", 0.8144, 0.2204, 0.7449], ["O", 0.0262, 0.4816, 0.6088], ["O", 0.0843, 0.7394, 0.6527], ["Si", 0.1868, 0.6429, 0.5178], ["O", 0.4569, 0.8389, 0.9657], ["O", 0.3806, 0.2659, 0.5698], ["Sm", 0.5614, 0.4739, 0.9129], ["Sm", 0.1411, 0.7709, 0.8844], ["Si", 0.6597, 0.9768, 0.5826], ["O", 0.4527, 0.7259, 0.7737], ["O", 0.7312, 0.3843, 0.6372], ["O", 0.6039, 0.3725, 0.5353], ["Si", 0.3513, 0.0543, 0.7645], ["O", 0.9197, 0.2297, 0.5703], ["O", 0.7144, 0.9831, 0.9401], ["O", 0.0397, 0.1587, 0.8121], ["Sm", 0.3163, 0.781, 0.7255], ["Sm", 0.8342, 0.5518, 0.6201], ["Sm", 0.4447, 0.4846, 0.5496], ["Sm", 0.0421, 0.3595, 0.667], ["O", 0.8834, 0.1467, 0.8768], ["O", 0.8823, 0.9774, 0.7771], ["O", 0.5917, 0.124, 0.9829], ["Sm", 0.4697, 0.7287, 0.6255], ["O", 0.9346, 0.4805, 0.876], ["Si", 0.2644, 0.1986, 0.5507], ["O", 0.6557, 0.7791, 0.8119], ["O", 0.6495, 0.6474, 0.6501], ["O", 0.3095, 0.8641, 0.8844], ["N", 0.2892, 0.7479, 0.5007], ["O", 0.9281, 0.1856, 0.655], ["O", 0.6183, 0.1115, 0.5724], ["Sm", 0.984, 0.5073, 0.9394], ["Sm", 0.2948, 0.2951, 0.9364], ["Sm", 0.0669, 0.9508, 0.7914], ["O", 0.0875, 0.7063, 0.548], ["Si", 0.6781, 0.8665, 0.8519], ["Sm", 0.7754, 0.2143, 0.6105], ["Si", 0.0425, 0.8748, 0.6421], ["O", 0.7768, 0.9968, 0.6112], ["O", 0.1392, 0.9713, 0.6601], ["O", 0.6085, 0.2022, 0.8061], ["O", 0.2854, 0.1782, 0.5], ["Si", 0.1889, 0.0721, 0.693], ["O", 0.8011, 0.4936, 0.9584], ["Sm", 0.8524, 0.4192, 0.7475], ["Sm", 0.8526, 0.7317, 0.8024], ["O", 0.8478, 0.7409, 0.607], ["Sm", 0.5049, 0.0236, 0.6755], ["N", 0.4918, 0.0106, 0.777], ["N", 0.2003, 0.4816, 0.9489], ["O", 0.5398, 0.567, 0.4859], ["O", 0.4996, 0.5866, 0.8589], ["O", 0.9356, 0.9182, 0.9701], ["Sm", 0.6104, 0.8566, 0.7483], ["Sm", 0.5116, 0.9839, 0.9267], ["Si", 0.8122, 0.4506, 0.8495], ["O", 0.2003, 0.2279, 0.884], ["N", 0.4026, 0.3698, 0.4754], ["O", 0.9092, 0.5237, 0.6852], ["O", 0.5658, 0.913, 0.6161], ["N", 0.316, 0.0082, 0.7145], ["Sm", 0.0217, 0.2788, 0.8663], ["O", 0.2959, 0.7717, 0.5974], ["Sm", 0.7427, 0.8301, 0.656], ["O", 0.0812, 0.9548, 0.8754], ["O", 0.0324, 0.7565, 0.8279], ["O", 0.4697, 0.3418, 0.9687], ["Sm", 0.0641, 0.1205, 0.605], ["O", 0.7816, 0.7584, 0.7324], ["Sm", 0.5158, 0.2942, 0.7509], ["O", 0.4919, 0.8339, 0.6933], ["O", 0.2156, 0.4627, 0.6633], ["Sm", 0.9009, 0.8332, 0.5515], ["Sm", 0.7339, 0.4845, 0.5027], ["Sm", 0.9667, 0.6993, 0.7093], ["O", 0.1242, 0.7868, 0.7488], ["O", 0.4117, 0.3767, 0.8928], ["O", 0.463, 0.0758, 0.8623], ["O", 0.0885, 0.0792, 0.7312], ["O", 0.2469, 0.0699, 0.5716], ["O", 0.2595, 0.0018, 0.8006], ["Sm", 0.2563, 0.0472, 0.8706], ["Sm", 0.1247, 0.6049, 0.7926], ["O", 0.2544, 0.6467, 0.8448], ["Sm", 0.5911, 0.4724, 0.6682], ["O", 0.4488, 0.4706, 0.6183], ["O", 0.6481, 0.4485, 0.7381], ["O", 0.0003, 0.3133, 0.9459], ["O", 0.1617, 0.1724, 0.9828], ["Sm", 0.552, 0.7643, 0.5109], ["O", 0.5696, 0.8454, 0.8827], ["O", 0.9291, 0.8868, 0.6752], ["O", 0.8297, 0.4867, 0.557], ["O", 0.5016, 0.2189, 0.6788], ["O", 0.1551, 0.4099, 0.8165], ["N", 0.1935, 0.1993, 0.6639], ["O", 0.0318, 0.3591, 0.7325], ["O", 0.2408, 0.5371, 0.547], ["O", 0.2478, 0.5746, 0.7399], ["O", 0.1496, 0.2717, 0.5638], ["Sm", 0.9977, 0.3918, 0.549], ["O", 0.9365, 0.4464, 0.483], ["O", 0.7367, 0.6873, 0.4908], ["O", 0.516, 0.6629, 0.5637], ["O", 0.6031, 0.6197, 0.9757], ["O", 0.4808, 0.9407, 0.4908], ["O", 0.7037, 0.4114, 0.878], ["O", 0.4094, 0.4286, 0.7032], ["O", 0.4547, 0.4283, 0.7928], ["Si", 0.3047, 0.5246, 0.6975], ["Sm", 0.8775, 0.0695, 0.7114], ["Sm", 0.8161, 0.1504, 0.8096], ["O", 0.7661, 0.558, 0.819], ["Sm", 0.1808, 0.616, 0.6128], ["Si", 0.5478, 0.0799, 0.8208], ["Sm", 0.899, 0.9796, 0.9049], ["O", 0.6905, 0.8865, 0.5449], ["N", 0.0331, 0.9214, 0.5922], ["Sm", 0.1458, 0.2596, 0.7704], ["Sm", 0.5791, 0.5669, 0.7919], ["O", 0.8823, 0.8573, 0.4693], ["O", 0.6849, 0.9874, 0.6994], ["O", 0.6711, 0.0046, 0.8349], ["Sm", 0.3567, 0.3068, 0.6445], ["O", 0.9502, 0.5946, 0.7674], ["O", 0.0373, 0.7045, 0.9438], ["O", 0.0558, 0.9611, 0.5055], ["N", 0.6145, 0.1412, 0.4634], ["Sm", 0.3323, 0.4598, 0.8418], ["N", 0.1335, 0.6083, 0.4678], ["Sm", 0.5262, 0.2101, 0.5228], ["O", 0.8614, 0.3478, 0.8179], ["O", 0.3398, 0.1996, 0.7672], ["Sm", 0.4217, 0.758, 0.8446]]}, "structure_after_r2scan": {"lattice_angstrom": [[11.361, 0.0, 0.0], [0.0, 11.361, 0.0], [0.0, 0.0, 31.915]], "sites_fractional": [["Ge", 0.9942, 0.9625, 0.4512], ["Ge", 0.2791, 0.2705, 0.4503], ["Ge", 0.0164, 0.5143, 0.44], ["Ge", 0.2431, 0.7173, 0.4421], ["Ge", 0.5229, 0.0123, 0.4432], ["Ge", 0.7426, 0.2299, 0.4537], ["Ge", 0.4786, 0.4695, 0.4404], ["Ge", 0.7792, 0.753, 0.4429], ["Ge", 0.1267, 0.3641, 0.4021], ["Ge", 0.3739, 0.1226, 0.4016], ["Ge", 0.1324, 0.8681, 0.4012], ["Ge", 0.3767, 0.6129, 0.3953], ["Ge", 0.6336, 0.366, 0.3997], ["Ge", 0.8782, 0.1178, 0.4061], ["Ge", 0.6301, 0.8656, 0.401], ["Ge", 0.8821, 0.6221, 0.3949], ["Ge", 0.9983, 0.2415, 0.358], ["Ge", 0.2496, 0.0, 0.3567], ["Ge", 0.0048, 0.7537, 0.3548], ["Ge", 0.2442, 0.4915, 0.3552], ["Ge", 0.4991, 0.2485, 0.3569], ["Ge", 0.7538, 0.9985, 0.3581], ["Ge", 0.5011, 0.7475, 0.3558], ["Ge", 0.7476, 0.4978, 0.3551], ["Ge", 0.125, 0.125, 0.3115], ["Ge", 0.375, 0.375, 0.3115], ["Ge", 0.125, 0.625, 0.3115], ["Ge", 0.375, 0.875, 0.3115], ["Ge", 0.625, 0.125, 0.3115], ["Ge", 0.875, 0.375, 0.3115], ["Ge", 0.625, 0.625, 0.3115], ["Ge", 0.875, 0.875, 0.3115], ["Ge", 0.0, 0.0, 0.267], ["Ge", 0.25, 0.25, 0.267], ["Ge", 0.0, 0.5, 0.267], ["Ge", 0.25, 0.75, 0.267], ["Ge", 0.5, 0.0, 0.267], ["Ge", 0.75, 0.25, 0.267], ["Ge", 0.5, 0.5, 0.267], ["Ge", 0.75, 0.75, 0.267], ["Ge", 0.125, 0.375, 0.2225], ["Ge", 0.375, 0.125, 0.2225], ["Ge", 0.125, 0.875, 0.2225], ["Ge", 0.375, 0.625, 0.2225], ["Ge", 0.625, 0.375, 0.2225], ["Ge", 0.875, 0.125, 0.2225], ["Ge", 0.625, 0.875, 0.2225], ["Ge", 0.875, 0.625, 0.2225], ["Ge", 0.0, 0.25, 0.178], ["Ge", 0.25, 0.0, 0.178], ["Ge", 0.0, 0.75, 0.178], ["Ge", 0.25, 0.5, 0.178], ["Ge", 0.5, 0.25, 0.178], ["Ge", 0.75, 0.0, 0.178], ["Ge", 0.5, 0.75, 0.178], ["Ge", 0.75, 0.5, 0.178], ["Ge", 0.125, 0.125, 0.1335], ["Ge", 0.375, 0.375, 0.1335], ["Ge", 0.125, 0.625, 0.1335], ["Ge", 0.375, 0.875, 0.1335], ["Ge", 0.625, 0.125, 0.1335], ["Ge", 0.875, 0.375, 0.1335], ["Ge", 0.625, 0.625, 0.1335], ["Ge", 0.875, 0.875, 0.1335], ["Ge", 0.9996, 0.0013, 0.0846], ["Ge", 0.2429, 0.2563, 0.0914], ["Ge", 0.9908, 0.5103, 0.0886], ["Ge", 0.2476, 0.7544, 0.088], ["Ge", 0.497, 0.0006, 0.09], ["Ge", 0.759, 0.2481, 0.0894], ["Ge", 0.4965, 0.5001, 0.0908], ["Ge", 0.748, 0.7579, 0.0904], ["Ge", 0.1174, 0.382, 0.0472], ["Ge", 0.373, 0.1347, 0.0499], ["Ge", 0.1356, 0.8824, 0.0383], ["Ge", 0.3716, 0.6237, 0.0462], ["Ge", 0.6371, 0.3848, 0.0512], ["Ge", 0.8681, 0.1251, 0.0373], ["Ge", 0.6257, 0.8806, 0.0457], ["Ge", 0.8727, 0.6478, 0.0427], ["Ge", 0.0133, 0.2482, 0.9984], ["Ge", 0.2449, 0.044, 0.9972], ["Ge", 0.9825, 0.7907, 0.995], ["Ge", 0.2306, 0.5153, 0.0016], ["Ge", 0.5168, 0.2523, 0.0128], ["Ge", 0.7073, 0.0269, 0.9955], ["Ge", 0.5066, 0.7413, 0.0063], ["Ge", 0.7162, 0.5396, 0.0052], ["O", 0.3146, 0.0719, 0.9479], ["Sm", 0.2062, 0.8843, 0.5469], ["O", 0.3285, 0.6362, 0.6727], ["O", 0.7964, 0.8324, 0.8687], ["O", 0.756, 0.2157, 0.7464], ["O", 0.0149, 0.4813, 0.6043], ["O", 0.0831, 0.7287, 0.6523], ["Si", 0.1786, 0.6368, 0.5123], ["O", 0.4324, 0.8282, 0.9709], ["O", 0.3767, 0.2694, 0.5637], ["Sm", 0.5635, 0.4767, 0.916], ["Sm", 0.1354, 0.7638, 0.8906], ["Si", 0.6553, 0.9678, 0.5764], ["O", 0.4352, 0.7212, 0.7704], ["O", 0.7204, 0.373, 0.6377], ["O", 0.595, 0.3543, 0.5321], ["Si", 0.3474, 0.0365, 0.7662], ["O", 0.9366, 0.2087, 0.5613], ["O", 0.6987, 0.9785, 0.9436], ["O", 0.0801, 0.1408, 0.8191], ["Sm", 0.2956, 0.7799, 0.7227], ["Sm", 0.8222, 0.5405, 0.6166], ["Sm", 0.4333, 0.4766, 0.5441], ["Sm", 0.0217, 0.3507, 0.6641], ["O", 0.8811, 0.1405, 0.8772], ["O", 0.8639, 0.9873, 0.7785], ["O", 0.5827, 0.1288, 0.9854], ["Sm", 0.4653, 0.7096, 0.6233], ["O", 0.9202, 0.4861, 0.875], ["Si", 0.2516, 0.2091, 0.551], ["O", 0.6356, 0.7769, 0.814], ["O", 0.6468, 0.6338, 0.6494], ["O", 0.3022, 0.8679, 0.8886], ["N", 0.2936, 0.7327, 0.4969], ["O", 0.9061, 0.1825, 0.6488], ["O", 0.6087, 0.1038, 0.5729], ["Sm", 0.9602, 0.5103, 0.9414], ["Sm", 0.2868, 0.2924, 0.9444], ["Sm", 0.0534, 0.9411, 0.7941], ["O", 0.0828, 0.7046, 0.5416], ["Si", 0.6624, 0.8562, 0.8556], ["Sm", 0.7698, 0.2287, 0.5954], ["Si", 0.0428, 0.8638, 0.6414], ["O", 0.7843, 0.977, 0.598], ["O", 0.1425, 0.9537, 0.662], ["O", 0.5891, 0.1988, 0.8156], ["O", 0.227, 0.2123, 0.5001], ["Si", 0.182, 0.0579, 0.6958], ["O", 0.7698, 0.4849, 0.958], ["Sm", 0.8289, 0.4157, 0.747], ["Sm", 0.8377, 0.7221, 0.804], ["O", 0.8358, 0.7305, 0.5999], ["Sm", 0.4939, 0.0207, 0.667], ["N", 0.4913, 0.0088, 0.7788], ["N", 0.1881, 0.4971, 0.9502], ["O", 0.5357, 0.5585, 0.4811], ["O", 0.4862, 0.5767, 0.8593], ["O", 0.9154, 0.9208, 0.9791], ["Sm", 0.5983, 0.852, 0.746], ["Sm", 0.4888, 0.9733, 0.9287], ["Si", 0.8016, 0.4427, 0.8484], ["O", 0.2085, 0.2509, 0.8846], ["N", 0.3949, 0.3623, 0.4699], ["O", 0.8995, 0.5122, 0.6839], ["O", 0.5682, 0.8997, 0.6102], ["N", 0.3132, 0.0004, 0.7154], ["Sm", 0.0191, 0.2812, 0.8669], ["O", 0.2951, 0.7626, 0.5919], ["Sm", 0.7363, 0.8233, 0.6517], ["O", 0.0693, 0.9477, 0.8792], ["O", 0.0203, 0.7515, 0.8313], ["O", 0.4579, 0.3542, 0.9778], ["Sm", 0.0569, 0.109, 0.6065], ["O", 0.7743, 0.7557, 0.7334], ["Sm", 0.5154, 0.2701, 0.7516], ["O", 0.484, 0.8273, 0.6882], ["O", 0.1979, 0.454, 0.6621], ["Sm", 0.8911, 0.8426, 0.548], ["Sm", 0.7294, 0.4745, 0.5008], ["Sm", 0.9588, 0.6914, 0.7091], ["O", 0.1052, 0.7791, 0.7499], ["O", 0.4165, 0.3645, 0.9004], ["O", 0.4424, 0.0654, 0.8643], ["O", 0.0794, 0.0616, 0.7329], ["O", 0.2484, 0.0743, 0.5667], ["O", 0.2639, 0.961, 0.7996], ["Sm", 0.2362, 0.0557, 0.8665], ["Sm", 0.1144, 0.5973, 0.796], ["O", 0.2455, 0.6371, 0.8494], ["Sm", 0.573, 0.4571, 0.6677], ["O", 0.4226, 0.4839, 0.6151], ["O", 0.6262, 0.442, 0.7369], ["O", 0.9912, 0.3124, 0.9488], ["O", 0.1383, 0.1581, 0.9855], ["Sm", 0.5352, 0.762, 0.5054], ["O", 0.5584, 0.8269, 0.8876], ["O", 0.9248, 0.881, 0.6717], ["O", 0.8176, 0.4266, 0.5581], ["O", 0.4893, 0.2189, 0.6754], ["O", 0.1352, 0.4007, 0.8167], ["N", 0.1813, 0.1873, 0.6692], ["O", 0.9926, 0.3179, 0.7304], ["O", 0.2195, 0.5206, 0.5391], ["O", 0.2201, 0.5618, 0.7376], ["O", 0.1601, 0.2807, 0.5803], ["Sm", 0.0106, 0.3828, 0.5441], ["O", 0.932, 0.4589, 0.4816], ["O", 0.7339, 0.6846, 0.4894], ["O", 0.5243, 0.6517, 0.5587], ["O", 0.5965, 0.6252, 0.9813], ["O", 0.4588, 0.9653, 0.4907], ["O", 0.6995, 0.3962, 0.878], ["O", 0.3876, 0.4173, 0.703], ["O", 0.4339, 0.4087, 0.7932], ["Si", 0.2863, 0.5154, 0.6966], ["Sm", 0.8571, 0.0791, 0.7111], ["Sm", 0.7866, 0.147, 0.8139], ["O", 0.7477, 0.543, 0.8168], ["Sm", 0.1784, 0.6039, 0.6093], ["Si", 0.5323, 0.0717, 0.8252], ["Sm", 0.8872, 0.9723, 0.9089], ["O", 0.6726, 0.8922, 0.5342], ["N", 0.0392, 0.9089, 0.5915], ["Sm", 0.1434, 0.2554, 0.7674], ["Sm", 0.5535, 0.5579, 0.7904], ["O", 0.8791, 0.8574, 0.4647], ["O", 0.6738, 0.9878, 0.6938], ["O", 0.6529, 0.9974, 0.8426], ["Sm", 0.3324, 0.3, 0.6415], ["O", 0.937, 0.5822, 0.7683], ["O", 0.0122, 0.7106, 0.948], ["O", 0.0519, 0.9643, 0.5014], ["N", 0.6154, 0.1347, 0.4575], ["Sm", 0.3204, 0.4363, 0.8479], ["N", 0.1294, 0.6101, 0.4615], ["Sm", 0.5129, 0.1858, 0.5192], ["O", 0.8586, 0.3404, 0.818], ["O", 0.33, 0.1788, 0.7733], ["Sm", 0.4069, 0.7588, 0.8436]]}, "definitions": "The barrier for holes is the channel's valence edge less the insulator's, and that for electrons is the insulator's conduction edge less the channel's. By our own rule, the glass's valence edge passes over one filled level for every 20 anions, which in oxides usually puts it 0.2 to 0.7 eV under the highest, and with nitrogen can put it further. Its conduction edge passes over up to as many empty levels that are spread over fewer than ten atoms.", "run_times": ["r²SCAN and HSE06 on the channel's crystal in our DFT code (8 atoms): 44 s on 16 vCPUs (Intel Xeon).", "melt, quench and vibrations of the glass with PET-MAD, 6 runs (101 atoms): 2,390 to 2,556 s each on 4 vCPUs (AMD EPYC).", "r²SCAN relaxation of the glass in our DFT code, 6 runs (101 atoms): 159 to 736 s each on 16 vCPUs (AMD EPYC, Intel Xeon).", "levels of the glass in our DFT code, once with HSE06 and twice with dielectric-dependent PBE0, 6 runs (101 atoms): 459 to 633 s each on 16 vCPUs (AMD EPYC, Intel Xeon).", "melt and quench of the insulator on the channel with PET-MAD, 10 runs (227 atoms): 548 to 1,308 s each on 16 vCPUs (AMD EPYC, Intel Xeon).", "r²SCAN relaxation of the stack in our DFT code, 10 runs (227 atoms): 321 to 969 s each on 16 vCPUs (AMD EPYC, Intel Xeon)."]}